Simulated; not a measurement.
{"formula": "C15H14N4O6", "space_group": "P-1", "property": "Bader charges", "method": {"name": "r²SCAN+rVV10, with Bader's analysis of the density", "program": "our DFT code", "known_error": "In our tests on over 100 crystals, our DFT code's and VASP's mean charges of an element differed by 0.01 e in the median, and by about 0.3 e at most, in perchlorates, where our DFT code's match a calculation with all the electrons."}, "notes": ["Sites are numbered by element in the order of the structure's list, and are given only where an element's atoms differ by 0.05 e or more.", "A Bader charge is not an oxidation state: in a salt it's usually smaller, and in an alloy it also counts how the atoms share the space.", "Our own script averages the atoms' charges, and gives any maximum of the density on a bond between two like atoms of a non-metal or metalloid to those atoms."], "caution": "The crystal's structure or ground state is in some doubt; see the notes after the results.", "values": {"mean_charges_e": {"C": 0.26, "H": 0.11, "O": -0.73, "N": -0.26}, "charges_of_unlike_sites_e": {"C1": -0.03, "C2": -0.03, "C3": 0.44, "C4": -0.03, "C5": 0.54, "C6": 0.34, "C7": 0.07, "C8": 0.01, "C9": 0.58, "C10": 0.56, "C11": 0.3, "C12": 0.43, "C13": 0.01, "C14": 0.03, "C15": 0.66, "H1": 0.04, "H2": 0.07, "H3": 0.07, "H4": 0.06, "H5": 0.15, "H6": 0.06, "H7": 0.07, "H8": 0.03, "H9": 0.5, "H10": 0.14, "H11": 0.12, "H12": 0.08, "H13": 0.09, "H14": 0.06, "O1": -0.54, "O2": -0.51, "O3": -0.51, "O4": -1.16, "O5": -0.51, "O6": -1.16, "N1": 0.28, "N2": -0.87, "N3": 0.32, "N4": -0.77}, "mean_basin_volumes_Å3": {"C": 9.4, "H": 5.8, "O": 14.9, "N": 10.2}}, "structure": {"cell": {"a": 7.928, "b": 7.912, "c": 12.942, "alpha": 91.5, "beta": 88.73, "gamma": 61.79}, "sites": [["C", "2i", 0.0168, 0.521, 0.3222], ["C", "2i", 0.0395, 0.6028, 0.2321], ["C", "2i", 0.0959, 0.7591, 0.0518], ["C", "2i", 0.1658, 0.4366, 0.3882], ["C", "2i", 0.2103, 0.6065, 0.2097], ["C", "2i", 0.1975, 1.0232, 0.2842], ["C", "2i", 0.2116, 0.1041, 0.1926], ["C", "2i", 0.3422, 0.4318, 0.3654], ["C", "2i", 0.3646, 0.5202, 0.2767], ["C", "2i", 0.3578, 0.9328, 0.3487], ["C", "2i", 0.3826, 0.0966, 0.1634], ["C", "2i", 0.3839, 0.4873, 0.8371], ["C", "2i", 0.456, 0.9929, 0.776], ["C", "2i", 0.4687, 0.0724, 0.6858], ["C", "2i", 0.5054, 0.3287, 0.4288], ["H", "2i", 0.0418, 0.1298, 0.9154], ["H", "2i", 0.0772, 0.3341, 0.8201], ["H", "2i", 0.0786, 0.6396, 0.0195], ["H", "2i", 0.1187, 0.4774, 0.6607], ["H", "2i", 0.0881, 0.1721, 0.1456], ["H", "2i", 0.1487, 0.8188, -0.0076], ["H", "2i", 0.1519, 0.3683, 0.4569], ["H", "2i", 0.2312, 0.5457, 0.8252], ["H", "2i", 0.2216, 0.8665, 0.4637], ["H", "2i", 0.3244, 0.9928, 0.7993], ["H", "2i", 0.3466, 0.1381, 0.6375], ["H", "2i", 0.4409, 0.3469, 0.8701], ["H", "2i", 0.358, 0.6799, 0.5956], ["H", "2i", 0.4075, 0.5848, 0.8884], ["O", "2i", -0.0108, 0.9823, 0.3946], ["O", "2i", 0.1128, 0.8937, 0.7533], ["O", "2i", 0.248, 0.2806, 0.0235], ["O", "2i", 0.2386, 0.6936, 0.1275], ["O", "2i", 0.4452, 0.841, 0.9602], ["O", "2i", 0.4682, 0.4749, 0.7355], ["N", "2i", 0.0152, 1.0374, 0.3094], ["N", "2i", 0.3503, 0.853, 0.4381], ["N", "2i", 0.3953, 0.1842, 0.0697], ["N", "2i", 0.4883, 0.2453, 0.5097]], "relaxed_in": "r²SCAN+rVV10", "starting_structure": "a measured one from the Crystallography Open Database"}, "ground_state": {"method": "r²SCAN+rVV10", "program": "our DFT code", "energy_above_hull_meV_per_atom": 439, "magnetic_order": "none"}, "notes_on_the_results": {"notes": ["The remaining notes are on the crystal's structure and ground state.", "The crystal's relaxation moved far from the starting structure.", "Its volume ends 8% smaller and its cell's c ends 7% shorter than in the measured structure from which it began. The calculation leaves out thermal and zero-point expansion.", "In our tests on crystals of molecules, so narrow a gap in r²SCAN+rVV10 was typically 25 to 40% narrower than HSE06's, which may itself be too narrow."]}, "run_times": {"this_property": ["Our DFT code, r²SCAN+rVV10 single point with Bader charges (78 atoms, 75 k-points): 51 s on 16 vCPUs (AMD EPYC)."]}}